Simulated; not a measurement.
{"formula": "K3Sr2PaTe6", "space_group": "C2/m", "property": "band gap", "method": {"name": "HSE06, without phonons or spin–orbit coupling, but for the values that name the coupling", "program": "dft", "known_error": "In our three tests on gaps that end in an empty f level, HSE06 without spin–orbit coupling lay 0 to 1.1 eV above the measured optical gap."}, "notes": ["The change that spin–orbit coupling makes to the gap is from HSE06 made self-consistent with it.", "Coordinates of k are in the reciprocal axes of the conventional cell.", "The remaining notes are on the crystal's structure and ground state.", "Few compounds of Pa have been made, so a missing competing phase is likelier than usual."], "values": {"band_gap_eV": 2.35, "gap_type": "direct", "valence_top_at": "zone-boundary point k = (0, 1, 0.5)", "conduction_bottom_at": "zone-boundary point k = (0, 1, 0.5)", "least_direct_gap_eV": 2.35, "band_gap_with_spin_orbit_eV": 2.05, "gap_type_with_spin_orbit": "indirect", "least_direct_gap_with_spin_orbit_eV": 2.14}, "structure": {"cell": {"a": 8.086, "b": 13.989, "c": 8.477, "beta": 108.59}, "sites": [["K", "2a", 0, 0, 0], ["K", "4g", 0, 0.3254, 0], ["Sr", "4h", 0, 0.1656, 0.5], ["Pa", "2d", 0, 0.5, 0.5], ["Te", "4i", 0.2688, 0, 0.7195], ["Te", "8j", 0.2259, 0.3463, 0.7176]], "relaxed_in": "r²SCAN+rVV10", "starting_structure": "a calculated one from the Alexandria database"}, "ground_state": {"method": "r²SCAN+rVV10", "program": "dft", "energy_above_hull_meV_per_atom": 0, "band_gap_eV": 1.49, "band_gap_with_spin_orbit_eV": 1.26, "magnetic_order": "none"}, "run_times": {"this_property": ["HSE06 single point with band energies (12 atoms, 36 k-points, bands at 5 k-points): 2.6 min on 32 vCPUs (Intel Xeon).", "HSE06 single point with band energies (12 atoms, 8 k-points, bands at 2 k-points): 38 s on 16 vCPUs (AMD EPYC).", "HSE06+SOC single point with band energies (12 atoms, 8 k-points, bands at 2 k-points): 5.1 min on 32 vCPUs (Intel Xeon).", "Together these used 4.3 vCPU-hours."]}}